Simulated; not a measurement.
{"formula": "PaTc2Ga", "space_group": "P4/mmm", "property": "orbital make-up of the electronic states", "method": {"name": "r²SCAN, with Löwdin's projections of the states", "program": "our DFT code", "known_error": "In our tests on 61 crystals, our DFT code and VASP agreed within 0.05 eV on a centre and 1 point on a share nine times in ten, but another choice of orbitals often changes a share by 10 to 60% of itself, and typically moves a centre by 0.1 eV, or by 0.3 for an early metal's d and 0.7 for a metal's p."}, "notes": ["Our DFT code projects the states on free atoms' orbitals, made orthogonal by Löwdin's method, and our own script averages over energy, so counts and shares are approximate.", "A shell's centre is the mean energy of the middle 80% of its filled states, over all its element's atoms, and its marks are the means around their 10% and 90% points. Its count includes its share of the bonds, so a formally empty shell has one too.", "Energies are from the Fermi level, and states are counted down to −12 eV, or −17 for Pa 6d, Ga 4s and Ga 4p. A shell may have gaps between its marks, so its centre is a mean and needn't be a level. Weight in a distant band can pull a mark far out, and the centre too.", "In reality the 5f states of Pa are much changed by spin–orbit coupling and by correlation, which are left out, so their figures are only a rough guide.", "Densities of states are of both spins, and are converged to about 5%, except beside narrow peaks and in dips. Those at the Fermi level are averaged over about 0.1 eV, so beside a steep edge they take in its tail.", "The rest of the states lies in shells that aren't named, such as most elements' outer s, or in no orbital, as between the atoms. Most metals' empty p shells aren't projected on, so their neighbours' counts and shares take in part of that weight.", "The d shell of Pa is wide enough to take in part of the neighbours' states, so its weight in the filled states and at the Fermi level can be too high.", "The remaining notes are on the crystal's structure and ground state.", "Few compounds of Pa have been made, so a missing competing phase is likelier than usual.", "DFT can miss strong correlation in the 5f bands of protactinium, so the real states at the Fermi level may be quite different."], "caution": "The crystal's structure or ground state is in some doubt; see the notes after the results.", "values": {"filled_shells": {"Pa 6d": {"electrons_per_atom": 3.3, "centre_eV": -3.0, "lower_mark_eV": -5.8, "upper_mark_eV": -0.9}, "Pa 5f": {"electrons_per_atom": 1.8, "centre_eV": -1.41, "lower_mark_eV": -3.2, "upper_mark_eV": -0.3}, "Tc 4d": {"electrons_per_atom": 6.1, "centre_eV": -1.98, "lower_mark_eV": -3.9, "upper_mark_eV": -0.4}, "Ga 4s": {"electrons_per_atom": 1.0, "centre_eV": -7.07, "lower_mark_eV": -8.0, "upper_mark_eV": -4.3}, "Ga 4p": {"electrons_per_atom": 2.0, "centre_eV": -2.94, "lower_mark_eV": -4.7, "upper_mark_eV": -1.0}}, "states_at_the_fermi_level_per_eV_per_atom": 0.95, "mean_states_per_eV_per_atom_in_ranges_from_the_fermi_level": {"−1.5 to 0 eV": 1.15, "−0.3 to 0 eV": 1.22, "0 to 0.3 eV": 0.75, "0 to 1.5 eV": 0.48}, "shares_at_the_fermi_level_percent": {"Tc 4d": 69, "Pa 5f": 13, "Pa 6d": 7, "Ga 4p": 5, "Ga 4s": 1, "the rest": 6}, "states_at_the_fermi_level_per_eV_per_atom_of_its_element": {"Pa 6d": 0.25, "Pa 5f": 0.49, "Tc 4d": 1.31, "Ga 4s": 0.032, "Ga 4p": 0.18}}, "structure": {"cell": {"a": 4.374, "c": 3.517}, "sites": [["Pa", "1a", 0, 0, 0], ["Tc", "2e", 0, 0.5, 0.5], ["Ga", "1c", 0.5, 0.5, 0]], "relaxed_in": "r²SCAN", "starting_structure": "a calculated one from the Open Quantum Materials Database"}, "ground_state": {"method": "r²SCAN", "program": "our DFT code", "energy_above_hull_meV_per_atom": 20, "magnetic_order": "none", "kind_of_order_is_decided_in_this_method": false}, "notes_on_the_results": {"notes": ["Within 1.5 eV of the Fermi level the density of states, per eV and atom and averaged over about 0.1 eV, is highest (1.50) at −0.35 eV. Within 1.5 eV of the Fermi level it is lowest (0.20) at +0.85 eV.", "The remaining notes are on the crystal's structure and ground state.", "The magnetic order is undecided, since the lowest states are too close to rank with confidence."]}, "run_times": {"this_property": ["Our DFT code, r²SCAN single point with density of states (4 atoms, 640 k-points, 4,275-point k-mesh for the density of states): 12 s on 4 vCPUs (AMD EPYC)."]}}